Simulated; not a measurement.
{"formula": "Cs2IrOCl5", "space_group": "Cmcm", "property": "electronic permittivity and Born charges", "method": {"name": "HSE06 perturbation theory, with the ions held, on the structure from r²SCAN+rVV10, in its magnetic order and averaged over that order's domains", "program": "dft", "known_error": "In our tests of HSE06 on 15 magnetic insulators, beside four in which it gave no value or didn't finish, the electronic permittivity was typically 6% from the measured one, and no crystal's mean error was much over 10%, except in two compounds of Eu, whose values were 20 and 51% too high, but no tested crystal had a moment on a 4d or 5d metal."}, "notes": ["The indices and the reflectance, at normal incidence, hold well below the gap and above the vibrations, and the polarisability is by Clausius and Mossotti's relation. A single permittivity is a mean over directions, and the single index and the reflectance follow from the mean electronic permittivity. The principal indices are listed lowest first, and the birefringence is their spread.", "Tensors have x along a and y in the plane of a and b, and a Born tensor is that of the atom at its site's listed position, with a row for each direction of the field. An element's sites are numbered in the structure's order.", "The structure's stability wasn't tested in HSE06.", "The values leave out spin–orbit coupling.", "The remaining notes are on the crystal's structure and ground state.", "Without a U, the gap in r²SCAN+rVV10 of a compound with moments on an open d shell can be several times too narrow.", "The magnetic orders were compared without spin–orbit coupling, which is strong on Ir, and can change which is lowest.", "r²SCAN+rVV10 can choose the wrong magnetic order, or give one to a crystal that really has none."], "caution": "The crystal's structure or ground state is in some doubt; see the notes after the results.", "values": {"electronic_permittivity": 3.16, "refractive_index": 1.78, "principal_refractive_indices": [1.755, 1.775, 1.801], "birefringence": 0.047, "reflectance_below_the_gap": 0.078, "electronic_polarisability_Å3_per_formula_unit": 24.6, "electronic_permittivity_tensor": [[3.24, 0, 0], [0, 3.08, 0], [0, 0, 3.15]], "born_charges_e": [{"site": "Cs1", "mean": 1.48, "tensor": [[1.58, 0, 0], [0, 1.5, 0], [0, 0, 1.36]]}, {"site": "Cs2", "mean": 1.37, "tensor": [[1.37, 0, 0], [0, 1.36, 0], [0, 0, 1.38]]}, {"site": "Ir", "mean": 2.37, "tensor": [[2.68, 0, 0], [0, 1.89, 0], [0, 0, 2.54]]}, {"site": "O", "mean": -0.61, "tensor": [[-0.45, 0, 0], [0, -0.98, 0], [0, 0, -0.4]]}, {"site": "Cl1", "mean": -1.07, "tensor": [[-0.74, 0, 0], [0, -1.94, 0], [0, 0, -0.55]]}, {"site": "Cl2", "mean": -0.88, "tensor": [[-1.11, -0.1, 0.68], [-0.08, -0.46, 0.02], [0.62, 0.02, -1.08]]}]}, "structure": {"cell": {"a": 7.086, "b": 16.304, "c": 8.526}, "sites": [["Cs", "4c", 0, 0.0316, 0.25], ["Cs", "4c", 0, 0.7255, 0.25], ["Ir", "4c", 0, 0.3896, 0.25], ["O", "4c", 0, 0.4987, 0.25], ["Cl", "4c", 0, 0.2419, 0.25], ["Cl", "16h", 0.2351, 0.3832, 0.0554]], "relaxed_in": "r²SCAN+rVV10", "starting_structure": "a calculated one from the Materials Project"}, "ground_state": {"method": "r²SCAN+rVV10", "program": "dft", "energy_above_hull_meV_per_atom": 34, "magnetic_order": "antiferromagnetic"}, "notes_on_the_results": {"notes": ["The remaining notes are on the crystal's structure and ground state.", "By the formula's charges, its Ir has four 5d electrons, and in an octahedron spin–orbit coupling usually leaves such an ion with no moment (J = 0). So the real crystal may well have no moments on Ir, and no order of them. In our tests K₂OsBr₆ and Ba₂YIrO₆ kept their moments even with the coupling, though both are really non-magnetic (Warzanowski et al., doi:10.1103/PhysRevB.108.125120, 2023; and Hammerath et al., arXiv:1707.06027, 2017)."]}, "run_times": {"this_property": ["HSE06 single point (36 atoms, 6 k-points, spin-polarised): 65 s on 16 vCPUs (Intel Xeon).", "HSE06 DFPT permittivity and Born charges with their ground state (36 atoms, 6 k-points, further k-points of its own for the field's response, spin-polarised): 16 min on 32 vCPUs (Intel Xeon).", "Together these used 8.7 vCPU-hours."]}}